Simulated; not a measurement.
{"material": "amorphous Si₀.₉Ga₀.₁O₁.₄₂N₀.₃₅ on 4H-SiC", "family": "amorphous insulators on GaN and silicon carbide", "design": {"channel": "4H-SiC", "host": "Si", "guest": "Ga", "share": 0.1, "nitrogen": 0.2}, "what": "one periodic stack of amorphous Si₀.₉Ga₀.₁O₁.₄₂N₀.₃₅ and 4H-SiC(0001), with two interfaces", "formula": "Ga4C120H24N16O66Si156", "method": "Quenched from the melt with the learned potential PET-MAD, and partly relaxed in r²SCAN with the channel's inner planes held. The barriers use this stack's line-up, HSE06 edges for the channel, and dielectric-dependent PBE0 edges for the vibrating glass. The channel is two mirrored halves, whose backs are capped with hydrogen and face each other across a gap.", "check_against_measurements": {"summary": "Barriers for holes were compared with 18 photoemission values from three groups, mostly of simple oxides on GaN. A change of insulator within one group's values was 0.63 eV off, against 1.03 eV for predicting no change, but among the metal oxides alone it was hardly better than predicting no change. Barriers for electrons failed the same check (1.6 eV off, no better than no change), and oxynitrides, the interface's own dipole and the other properties are unchecked.", "properties": {"barrier for holes": {"bar": "missed, with an error in a change of 0.63 eV, where 0.5 was allowed and predicting no change gives 1.03", "least_change_taken_as_resolved": "0.65 eV"}}, "failed": {"barrier for electrons": "an error in a change of 1.63 eV, against a bar of 0.50 and 1.60 for predicting no change"}}, "known_limit": "Against 12 measured cases on GaN and SiC, ten of this method's conduction edges were within about 0.8 eV, as often high as low. MgO's was about 3 eV too low, and that of an oxide of Al and Ti 1.5 eV too high. So a change in the barrier for electrons between insulators was no better than predicting none.", "caveats": ["By our own rule, a cell is partly crystallised if its cations' strongest Bragg peak is over half a perfect crystal's. Glassy ones have 0.15 to 0.4 of it, and some lie between.", "The hybrid's gaps of these glasses can miss those of real films by about 2 eV either way. Silica's is 9.9 eV against a measured 8.9 (Afanas'ev and Stesmans, 2000), and MgO's barriers on GaN are 2.3 eV for holes and 0.1 for electrons, against a measured 1.2 and 2.8 (Supardan and colleagues, 2019)."], "against_photoemission": "This very pair wasn't compared. In the check's SiO₂ on 4H-SiC, the insulator's conduction edge over the channel's valence edge is 0.13 eV above one group's measured value, and the barrier for holes is 0.88 eV above one group's measured value. Nitrogen moves the valence edge, and this design may miss by another amount.", "quench_ps": 13.8, "partly_crystallised": false, "strongest_bragg_peak_of_the_cations": 0.223, "barriers_ev": {"electrons": 2.768, "holes": 1.479}, "r2scan_gap_at_one_k_point_ev": 1.556, "largest_force_left_ev_angstrom": 0.054, "structure_from_learned_potential": {"lattice_angstrom": [[9.228, 5.328, 0.0], [-9.228, 5.328, 0.0], [0.0, 0.0, 47.801]], "sites_fractional": [["Si", 0.9936, 0.5091, 0.5776], ["Si", 0.1703, 0.838, 0.5707], ["Si", 0.9994, 0.9999, 0.5737], ["Si", 0.1634, 0.3305, 0.5748], ["Si", 0.3305, 0.6653, 0.5738], ["Si", 0.3318, 0.1648, 0.5733], ["Si", 0.4973, 0.5035, 0.5737], ["Si", 0.6644, 0.8368, 0.5741], ["Si", 0.4974, 0.0022, 0.5724], ["Si", 0.6662, 0.3426, 0.5738], ["Si", 0.8362, 0.6752, 0.572], ["Si", 0.8317, 0.1703, 0.5734], ["C", 0.1637, 0.665, 0.5612], ["C", 0.3346, 0.0033, 0.5582], ["C", 0.1654, 0.1671, 0.5607], ["C", 0.3295, 0.4988, 0.5606], ["C", 0.4975, 0.8336, 0.5606], ["C", 0.4971, 0.336, 0.5612], ["C", 0.6654, 0.6701, 0.5609], ["C", 0.8323, 0.0021, 0.561], ["C", 0.6653, 0.1716, 0.5609], ["C", 0.8329, 0.505, 0.5601], ["C", 0.0022, 0.8381, 0.5586], ["C", 0.9995, 0.3404, 0.5628], ["Si", 0.1653, 0.6649, 0.521], ["Si", 0.3335, 0.0006, 0.5197], ["Si", 0.1664, 0.1666, 0.5209], ["Si", 0.3322, 0.4993, 0.5209], ["Si", 0.4994, 0.8331, 0.5208], ["Si", 0.4994, 0.3338, 0.521], ["Si", 0.6663, 0.6672, 0.5209], ["Si", 0.8331, 0.0001, 0.5209], ["Si", 0.6664, 0.1678, 0.5209], ["Si", 0.8339, 0.5007, 0.5208], ["Si", 0.0004, 0.8345, 0.5199], ["Si", 0.0003, 0.3358, 0.5217], ["C", 0.1667, 0.5, 0.5076], ["C", 0.3333, 0.8333, 0.5076], ["C", 0.1667, 1.0, 0.5076], ["C", 0.3333, 0.3333, 0.5076], ["C", 0.5, 0.6667, 0.5076], ["C", 0.5, 0.1667, 0.5076], ["C", 0.6667, 0.5, 0.5076], ["C", 0.8333, 0.8333, 0.5076], ["C", 0.6667, 1.0, 0.5076], ["C", 0.8333, 0.3333, 0.5076], ["C", 0.0, 0.6667, 0.5076], ["C", 0.0, 0.1667, 0.5076], ["Si", 0.1667, 0.5, 0.468], ["Si", 0.3333, 0.8333, 0.468], ["Si", 0.1667, 1.0, 0.468], ["Si", 0.3333, 0.3333, 0.468], ["Si", 0.5, 0.6667, 0.468], ["Si", 0.5, 0.1667, 0.468], ["Si", 0.6667, 0.5, 0.468], ["Si", 0.8333, 0.8333, 0.468], ["Si", 0.6667, 1.0, 0.468], ["Si", 0.8333, 0.3333, 0.468], ["Si", 0.0, 0.6667, 0.468], ["Si", 0.0, 0.1667, 0.468], ["C", 0.1667, 0.6667, 0.4548], ["C", 0.3333, 0.0, 0.4548], ["C", 0.1667, 0.1667, 0.4548], ["C", 0.3333, 0.5, 0.4548], ["C", 0.5, 0.8333, 0.4548], ["C", 0.5, 0.3333, 0.4548], ["C", 0.6667, 0.6667, 0.4548], ["C", 0.8333, 0.0, 0.4548], ["C", 0.6667, 0.1667, 0.4548], ["C", 0.8333, 0.5, 0.4548], ["C", 0.0, 0.8333, 0.4548], ["C", 0.0, 0.3333, 0.4548], ["Si", 0.1667, 0.6667, 0.4153], ["Si", 0.3333, 0.0, 0.4153], ["Si", 0.1667, 0.1667, 0.4153], ["Si", 0.3333, 0.5, 0.4153], ["Si", 0.5, 0.8333, 0.4153], ["Si", 0.5, 0.3333, 0.4153], ["Si", 0.6667, 0.6667, 0.4153], ["Si", 0.8333, 0.0, 0.4153], ["Si", 0.6667, 0.1667, 0.4153], ["Si", 0.8333, 0.5, 0.4153], ["Si", 0.0, 0.8333, 0.4153], ["Si", 0.0, 0.3333, 0.4153], ["C", 1.0, 0.5, 0.4022], ["C", 0.1667, 0.8333, 0.4022], ["C", 0.0, 0.0, 0.4022], ["C", 0.1667, 0.3333, 0.4022], ["C", 0.3333, 0.6667, 0.4022], ["C", 0.3333, 0.1667, 0.4022], ["C", 0.5, 0.5, 0.4022], ["C", 0.6667, 0.8333, 0.4022], ["C", 0.5, 1.0, 0.4022], ["C", 0.6667, 0.3333, 0.4022], ["C", 0.8333, 0.6667, 0.4022], ["C", 0.8333, 0.1667, 0.4022], ["Si", 1.0, 0.5, 0.3626], ["Si", 0.1667, 0.8333, 0.3626], ["Si", 0.0, 0.0, 0.3626], ["Si", 0.1667, 0.3333, 0.3626], ["Si", 0.3333, 0.6667, 0.3626], ["Si", 0.3333, 0.1667, 0.3626], ["Si", 0.5, 0.5, 0.3626], ["Si", 0.6667, 0.8333, 0.3626], ["Si", 0.5, 1.0, 0.3626], ["Si", 0.6667, 0.3333, 0.3626], ["Si", 0.8333, 0.6667, 0.3626], ["Si", 0.8333, 0.1667, 0.3626], ["C", 0.1667, 0.6667, 0.3494], ["C", 0.3333, 0.0, 0.3494], ["C", 0.1667, 0.1667, 0.3494], ["C", 0.3333, 0.5, 0.3494], ["C", 0.5, 0.8333, 0.3494], ["C", 0.5, 0.3333, 0.3494], ["C", 0.6667, 0.6667, 0.3494], ["C", 0.8333, 0.0, 0.3494], ["C", 0.6667, 0.1667, 0.3494], ["C", 0.8333, 0.5, 0.3494], ["C", 0.0, 0.8333, 0.3494], ["C", 0.0, 0.3333, 0.3494], ["H", 0.1667, 0.6667, 0.327], ["H", 0.3333, 0.0, 0.327], ["H", 0.1667, 0.1667, 0.327], ["H", 0.3333, 0.5, 0.327], ["H", 0.5, 0.8333, 0.327], ["H", 0.5, 0.3333, 0.327], ["H", 0.6667, 0.6667, 0.327], ["H", 0.8333, 0.0, 0.327], ["H", 0.6667, 0.1667, 0.327], ["H", 0.8333, 0.5, 0.327], ["H", 0.0, 0.8333, 0.327], ["H", 0.0, 0.3333, 0.327], ["Si", 0.9982, 0.5069, 0.0015], ["Si", 0.1814, 0.8355, 0.9964], ["Si", 0.0026, 0.9989, 0.9977], ["Si", 0.1558, 0.3313, 0.0007], ["Si", 0.3314, 0.6626, 0.0022], ["Si", 0.3328, 0.1672, 0.0009], ["Si", 0.4912, 0.4946, 0.0011], ["Si", 0.6653, 0.8306, 0.9992], ["Si", 0.5033, 0.0094, 0.0003], ["Si", 0.6753, 0.3384, 0.999], ["Si", 0.8295, 0.6674, 0.9998], ["Si", 0.8341, 0.1658, 0.0017], ["C", 0.1689, 0.669, 0.013], ["C", 0.3345, 0.0019, 0.0137], ["C", 0.1646, 0.1674, 0.0124], ["C", 0.3272, 0.4959, 0.0146], ["C", 0.4994, 0.836, 0.0117], ["C", 0.5033, 0.3333, 0.0121], ["C", 0.6614, 0.664, 0.013], ["C", 0.8342, 0.9966, 0.0124], ["C", 0.6695, 0.17, 0.0133], ["C", 0.832, 0.504, 0.0141], ["C", 0.0058, 0.8329, 0.0101], ["C", 0.9958, 0.3363, 0.0141], ["Si", 0.167, 0.6679, 0.0528], ["Si", 0.3329, 0.9997, 0.0528], ["Si", 0.1659, 0.1664, 0.0524], ["Si", 0.3319, 0.499, 0.0535], ["Si", 0.5002, 0.8342, 0.0524], ["Si", 0.5012, 0.3334, 0.0524], ["Si", 0.6658, 0.6663, 0.0527], ["Si", 0.8338, 0.9988, 0.0524], ["Si", 0.667, 0.1676, 0.0529], ["Si", 0.8326, 0.5006, 0.0531], ["Si", 0.0019, 0.8336, 0.0515], ["Si", 0.9994, 0.3341, 0.0533], ["C", 0.1667, 0.5, 0.0657], ["C", 0.3333, 0.8333, 0.0657], ["C", 0.1667, 1.0, 0.0657], ["C", 0.3333, 0.3333, 0.0657], ["C", 0.5, 0.6667, 0.0657], ["C", 0.5, 0.1667, 0.0657], ["C", 0.6667, 0.5, 0.0657], ["C", 0.8333, 0.8333, 0.0657], ["C", 0.6667, 1.0, 0.0657], ["C", 0.8333, 0.3333, 0.0657], ["C", 0.0, 0.6667, 0.0657], ["C", 0.0, 0.1667, 0.0657], ["Si", 0.1667, 0.5, 0.1053], ["Si", 0.3333, 0.8333, 0.1053], ["Si", 0.1667, 1.0, 0.1053], ["Si", 0.3333, 0.3333, 0.1053], ["Si", 0.5, 0.6667, 0.1053], ["Si", 0.5, 0.1667, 0.1053], ["Si", 0.6667, 0.5, 0.1053], ["Si", 0.8333, 0.8333, 0.1053], ["Si", 0.6667, 1.0, 0.1053], ["Si", 0.8333, 0.3333, 0.1053], ["Si", 0.0, 0.6667, 0.1053], ["Si", 0.0, 0.1667, 0.1053], ["C", 0.1667, 0.6667, 0.1185], ["C", 0.3333, 0.0, 0.1185], ["C", 0.1667, 0.1667, 0.1185], ["C", 0.3333, 0.5, 0.1185], ["C", 0.5, 0.8333, 0.1185], ["C", 0.5, 0.3333, 0.1185], ["C", 0.6667, 0.6667, 0.1185], ["C", 0.8333, 0.0, 0.1185], ["C", 0.6667, 0.1667, 0.1185], ["C", 0.8333, 0.5, 0.1185], ["C", 0.0, 0.8333, 0.1185], ["C", 0.0, 0.3333, 0.1185], ["Si", 0.1667, 0.6667, 0.158], ["Si", 0.3333, 0.0, 0.158], ["Si", 0.1667, 0.1667, 0.158], ["Si", 0.3333, 0.5, 0.158], ["Si", 0.5, 0.8333, 0.158], ["Si", 0.5, 0.3333, 0.158], ["Si", 0.6667, 0.6667, 0.158], ["Si", 0.8333, 0.0, 0.158], ["Si", 0.6667, 0.1667, 0.158], ["Si", 0.8333, 0.5, 0.158], ["Si", 0.0, 0.8333, 0.158], ["Si", 0.0, 0.3333, 0.158], ["C", 1.0, 0.5, 0.1711], ["C", 0.1667, 0.8333, 0.1711], ["C", 0.0, 0.0, 0.1711], ["C", 0.1667, 0.3333, 0.1711], ["C", 0.3333, 0.6667, 0.1711], ["C", 0.3333, 0.1667, 0.1711], ["C", 0.5, 0.5, 0.1711], ["C", 0.6667, 0.8333, 0.1711], ["C", 0.5, 1.0, 0.1711], ["C", 0.6667, 0.3333, 0.1711], ["C", 0.8333, 0.6667, 0.1711], ["C", 0.8333, 0.1667, 0.1711], ["Si", 1.0, 0.5, 0.2107], ["Si", 0.1667, 0.8333, 0.2107], ["Si", 0.0, 0.0, 0.2107], ["Si", 0.1667, 0.3333, 0.2107], ["Si", 0.3333, 0.6667, 0.2107], ["Si", 0.3333, 0.1667, 0.2107], ["Si", 0.5, 0.5, 0.2107], ["Si", 0.6667, 0.8333, 0.2107], ["Si", 0.5, 1.0, 0.2107], ["Si", 0.6667, 0.3333, 0.2107], ["Si", 0.8333, 0.6667, 0.2107], ["Si", 0.8333, 0.1667, 0.2107], ["C", 0.1667, 0.6667, 0.2239], ["C", 0.3333, 0.0, 0.2239], ["C", 0.1667, 0.1667, 0.2239], ["C", 0.3333, 0.5, 0.2239], ["C", 0.5, 0.8333, 0.2239], ["C", 0.5, 0.3333, 0.2239], ["C", 0.6667, 0.6667, 0.2239], ["C", 0.8333, 0.0, 0.2239], ["C", 0.6667, 0.1667, 0.2239], ["C", 0.8333, 0.5, 0.2239], ["C", 0.0, 0.8333, 0.2239], ["C", 0.0, 0.3333, 0.2239], ["H", 0.1667, 0.6667, 0.2463], ["H", 0.3333, 0.0, 0.2463], ["H", 0.1667, 0.1667, 0.2463], ["H", 0.3333, 0.5, 0.2463], ["H", 0.5, 0.8333, 0.2463], ["H", 0.5, 0.3333, 0.2463], ["H", 0.6667, 0.6667, 0.2463], ["H", 0.8333, 0.0, 0.2463], ["H", 0.6667, 0.1667, 0.2463], ["H", 0.8333, 0.5, 0.2463], ["H", 0.0, 0.8333, 0.2463], ["H", 0.0, 0.3333, 0.2463], ["Si", 0.3078, 0.4783, 0.9536], ["Si", 0.6573, 0.9405, 0.7636], ["O", 0.4015, 0.3276, 0.7361], ["O", 0.5216, 0.695, 0.6526], ["Si", 0.4393, 0.5748, 0.8388], ["Si", 0.014, 0.7234, 0.621], ["O", 0.711, 0.8408, 0.7468], ["O", 0.5385, 0.4631, 0.6783], ["O", 0.3805, 0.0631, 0.9181], ["Si", 0.1417, 0.2812, 0.643], ["O", 0.6433, 0.0465, 0.7408], ["Si", 0.301, 0.1331, 0.8986], ["O", 0.5233, 0.3089, 0.8369], ["O", 0.4475, 0.731, 0.8392], ["N", 0.2101, 0.8117, 0.7825], ["O", 0.0667, 0.7273, 0.7294], ["O", 0.2258, 0.5934, 0.7904], ["O", 0.325, 0.6351, 0.9669], ["Si", 0.9957, 0.958, 0.641], ["O", 0.6053, 0.6071, 0.9239], ["Ga", 0.4278, 0.2449, 0.7669], ["O", 0.7273, 0.7014, 0.6984], ["O", 0.7856, 0.0542, 0.7854], ["O", 0.7835, 0.5472, 0.6552], ["O", 0.9425, 0.9595, 0.712], ["O", 0.3743, 0.5307, 0.7098], ["O", 0.2944, 0.4461, 0.822], ["O", 0.3335, 0.6499, 0.6086], ["O", 0.5178, 0.0486, 0.6951], ["Si", 0.3608, 0.0342, 0.9513], ["O", 0.9979, 0.9957, 0.6077], ["O", 0.864, 0.7037, 0.6056], ["N", 0.9705, 0.5405, 0.6153], ["O", 0.3473, 0.994, 0.6527], ["N", 0.4969, 0.8509, 0.7825], ["Si", 0.3188, 0.7431, 0.773], ["O", 0.5078, 0.0405, 0.9659], ["N", 0.3088, 0.1238, 0.8035], ["O", 0.0138, 0.0024, 0.9634], ["N", 0.8284, 0.8381, 0.9222], ["Si", 0.9882, 0.0011, 0.9291], ["O", 0.5681, 0.5747, 0.8186], ["O", 0.8299, 0.1724, 0.6071], ["Si", 0.2043, 0.4336, 0.794], ["O", 0.3548, 0.061, 0.7546], ["O", 0.3236, 0.4982, 0.9208], ["Si", 0.0478, 0.7503, 0.765], ["O", 0.0282, 0.8247, 0.6481], ["O", 0.6605, 0.8175, 0.9655], ["O", 0.2668, 0.793, 0.6911], ["O", 0.7958, 0.3028, 0.7906], ["Si", 0.3946, 0.137, 0.8346], ["Si", 0.9158, 0.541, 0.7278], ["Ga", 0.1164, 0.0962, 0.6968], ["O", 0.8087, 0.6615, 0.966], ["O", 0.252, 0.0364, 0.7005], ["Ga", 0.4795, 0.8864, 0.8204], ["N", 0.0458, 0.4969, 0.7152], ["N", 0.1139, 0.1184, 0.6563], ["O", 0.4619, 0.0283, 0.8359], ["N", 0.4634, 0.5291, 0.87], ["Si", 0.675, 0.8632, 0.6419], ["O", 0.4443, 0.4718, 0.9677], ["O", 0.8294, 0.2001, 0.7009], ["Si", 0.7723, 0.8541, 0.7139], ["O", 0.6729, 0.3727, 0.6075], ["N", 0.5182, 0.8276, 0.9194], ["Si", 0.8201, 0.1873, 0.6405], ["O", 0.6516, 0.835, 0.6084], ["O", 0.786, 0.5175, 0.818], ["O", 0.9667, 0.1397, 0.9231], ["O", 0.6059, 0.3905, 0.7839], ["O", 0.4888, 0.5168, 0.6081], ["N", 0.765, 0.4784, 0.7116], ["Si", 0.3315, 0.9934, 0.6199], ["Si", 0.6444, 0.7966, 0.9308], ["O", 0.3318, 0.1385, 0.6074], ["Si", 0.4263, 0.5198, 0.6788], ["Si", 0.1867, 0.6778, 0.7158], ["Si", 0.8578, 0.4471, 0.9454], ["O", 0.3318, 0.1534, 0.9666], ["N", 0.1415, 0.3436, 0.964], ["Si", 0.8908, 0.2283, 0.781], ["O", 0.6946, 0.022, 0.6493], ["N", 0.1793, 0.842, 0.6065], ["Si", 0.6648, 0.0577, 0.707], ["O", 0.1325, 0.0392, 0.9109], ["N", 0.2391, 0.8547, 0.9604], ["Si", 0.2885, 0.3831, 0.7312], ["O", 0.3075, 0.7111, 0.7396], ["O", 0.8485, 0.1708, 0.968], ["N", 0.1311, 0.2734, 0.7131], ["O", 0.4755, 0.9976, 0.6064], ["Si", 0.4021, 0.5733, 0.6275], ["O", 0.259, 0.4115, 0.7636], ["O", 0.9877, 0.2709, 0.6513], ["Si", 0.7901, 0.4491, 0.7875], ["Si", 0.238, 0.9861, 0.7796], ["Si", 0.6097, 0.4513, 0.8181], ["Si", 0.4383, 0.4754, 0.901], ["Si", 0.3449, 0.9743, 0.6863], ["O", 0.9911, 0.5311, 0.9678], ["Si", 0.7132, 0.5484, 0.6868], ["O", 0.9371, 0.2746, 0.7493], ["O", 0.3081, 0.1099, 0.8654], ["O", 0.3872, 0.3046, 0.9077], ["Si", 0.9878, 0.3065, 0.7167], ["O", 0.9188, 0.3554, 0.9287], ["O", 0.058, 0.9071, 0.7706], ["Ga", 0.3733, 0.7986, 0.9419], ["O", 0.8343, 0.55, 0.9227], ["O", 0.1653, 0.3152, 0.609], ["N", 0.298, 0.4486, 0.6531], ["O", 0.8257, 0.8787, 0.6513], ["Si", 0.7964, 0.4415, 0.6321], ["O", 0.7648, 0.2969, 0.649], ["O", 0.6747, 0.9141, 0.6979], ["N", 0.9078, 0.572, 0.7647], ["Si", 0.7802, 0.6624, 0.9324], ["O", 0.7101, 0.3559, 0.9647], ["O", 0.0387, 0.303, 0.7994], ["Si", 0.975, 0.2575, 0.945]]}, "structure_after_r2scan": {"lattice_angstrom": [[9.228, 5.328, 0.0], [-9.228, 5.328, 0.0], [0.0, 0.0, 47.801]], "sites_fractional": [["Si", 0.9952, 0.5075, 0.5772], ["Si", 0.1716, 0.8368, 0.5708], ["Si", 0.0009, 0.999, 0.5734], ["Si", 0.1656, 0.3293, 0.5748], ["Si", 0.3323, 0.6633, 0.5742], ["Si", 0.3336, 0.1631, 0.5737], ["Si", 0.4989, 0.5032, 0.574], ["Si", 0.6676, 0.8377, 0.5732], ["Si", 0.4987, 0.0001, 0.5723], ["Si", 0.6674, 0.3406, 0.5737], ["Si", 0.8372, 0.6739, 0.5719], ["Si", 0.8334, 0.1696, 0.5734], ["C", 0.1658, 0.6643, 0.5612], ["C", 0.3358, 0.0022, 0.5582], ["C", 0.1674, 0.166, 0.5608], ["C", 0.3308, 0.4976, 0.5606], ["C", 0.4984, 0.8322, 0.5605], ["C", 0.4983, 0.3352, 0.5614], ["C", 0.6668, 0.6693, 0.5608], ["C", 0.835, 0.0029, 0.5604], ["C", 0.6666, 0.1702, 0.5609], ["C", 0.8336, 0.5036, 0.56], ["C", 0.0033, 0.837, 0.5585], ["C", 0.0014, 0.3392, 0.5627], ["Si", 0.1658, 0.6647, 0.5212], ["Si", 0.3335, 0.0005, 0.5198], ["Si", 0.1669, 0.1664, 0.5211], ["Si", 0.3325, 0.4991, 0.521], ["Si", 0.4993, 0.8327, 0.5209], ["Si", 0.4993, 0.3336, 0.5212], ["Si", 0.6665, 0.6669, 0.5209], ["Si", 0.8338, 0.0004, 0.5209], ["Si", 0.6665, 0.1674, 0.521], ["Si", 0.834, 0.5004, 0.5208], ["Si", 0.0007, 0.8344, 0.52], ["Si", 0.0007, 0.3356, 0.5218], ["C", 0.1667, 0.5, 0.5076], ["C", 0.3333, 0.8333, 0.5076], ["C", 0.1667, 1.0, 0.5076], ["C", 0.3333, 0.3333, 0.5076], ["C", 0.5, 0.6667, 0.5076], ["C", 0.5, 0.1667, 0.5076], ["C", 0.6667, 0.5, 0.5076], ["C", 0.8333, 0.8333, 0.5076], ["C", 0.6667, 1.0, 0.5076], ["C", 0.8333, 0.3333, 0.5076], ["C", 0.0, 0.6667, 0.5076], ["C", 0.0, 0.1667, 0.5076], ["Si", 0.1667, 0.5, 0.468], ["Si", 0.3333, 0.8333, 0.468], ["Si", 0.1667, 1.0, 0.468], ["Si", 0.3333, 0.3333, 0.468], ["Si", 0.5, 0.6667, 0.468], ["Si", 0.5, 0.1667, 0.468], ["Si", 0.6667, 0.5, 0.468], ["Si", 0.8333, 0.8333, 0.468], ["Si", 0.6667, 1.0, 0.468], ["Si", 0.8333, 0.3333, 0.468], ["Si", 0.0, 0.6667, 0.468], ["Si", 0.0, 0.1667, 0.468], ["C", 0.1667, 0.6667, 0.4548], ["C", 0.3333, 0.0, 0.4548], ["C", 0.1667, 0.1667, 0.4548], ["C", 0.3333, 0.5, 0.4548], ["C", 0.5, 0.8333, 0.4548], ["C", 0.5, 0.3333, 0.4548], ["C", 0.6667, 0.6667, 0.4548], ["C", 0.8333, 0.0, 0.4548], ["C", 0.6667, 0.1667, 0.4548], ["C", 0.8333, 0.5, 0.4548], ["C", 0.0, 0.8333, 0.4548], ["C", 0.0, 0.3333, 0.4548], ["Si", 0.1667, 0.6667, 0.4153], ["Si", 0.3333, 0.0, 0.4153], ["Si", 0.1667, 0.1667, 0.4153], ["Si", 0.3333, 0.5, 0.4153], ["Si", 0.5, 0.8333, 0.4153], ["Si", 0.5, 0.3333, 0.4153], ["Si", 0.6667, 0.6667, 0.4153], ["Si", 0.8333, 0.0, 0.4153], ["Si", 0.6667, 0.1667, 0.4153], ["Si", 0.8333, 0.5, 0.4153], ["Si", 0.0, 0.8333, 0.4153], ["Si", 0.0, 0.3333, 0.4153], ["C", 1.0, 0.5, 0.4022], ["C", 0.1667, 0.8333, 0.4022], ["C", 0.0, 0.0, 0.4022], ["C", 0.1667, 0.3333, 0.4022], ["C", 0.3333, 0.6667, 0.4022], ["C", 0.3333, 0.1667, 0.4022], ["C", 0.5, 0.5, 0.4022], ["C", 0.6667, 0.8333, 0.4022], ["C", 0.5, 1.0, 0.4022], ["C", 0.6667, 0.3333, 0.4022], ["C", 0.8333, 0.6667, 0.4022], ["C", 0.8333, 0.1667, 0.4022], ["Si", 1.0, 0.5, 0.3626], ["Si", 0.1667, 0.8333, 0.3626], ["Si", 0.0, 0.0, 0.3626], ["Si", 0.1667, 0.3333, 0.3626], ["Si", 0.3333, 0.6667, 0.3626], ["Si", 0.3333, 0.1667, 0.3626], ["Si", 0.5, 0.5, 0.3626], ["Si", 0.6667, 0.8333, 0.3626], ["Si", 0.5, 1.0, 0.3626], ["Si", 0.6667, 0.3333, 0.3626], ["Si", 0.8333, 0.6667, 0.3626], ["Si", 0.8333, 0.1667, 0.3626], ["C", 0.1667, 0.6667, 0.3494], ["C", 0.3333, 0.0, 0.3494], ["C", 0.1667, 0.1667, 0.3494], ["C", 0.3333, 0.5, 0.3494], ["C", 0.5, 0.8333, 0.3494], ["C", 0.5, 0.3333, 0.3494], ["C", 0.6667, 0.6667, 0.3494], ["C", 0.8333, 0.0, 0.3494], ["C", 0.6667, 0.1667, 0.3494], ["C", 0.8333, 0.5, 0.3494], ["C", 0.0, 0.8333, 0.3494], ["C", 0.0, 0.3333, 0.3494], ["H", 0.1667, 0.6667, 0.327], ["H", 0.3333, 0.0, 0.327], ["H", 0.1667, 0.1667, 0.327], ["H", 0.3333, 0.5, 0.327], ["H", 0.5, 0.8333, 0.327], ["H", 0.5, 0.3333, 0.327], ["H", 0.6667, 0.6667, 0.327], ["H", 0.8333, 0.0, 0.327], ["H", 0.6667, 0.1667, 0.327], ["H", 0.8333, 0.5, 0.327], ["H", 0.0, 0.8333, 0.327], ["H", 0.0, 0.3333, 0.327], ["Si", 0.9987, 0.5048, 0.0013], ["Si", 0.1815, 0.8328, 0.9964], ["Si", 0.0026, 0.9966, 0.9976], ["Si", 0.1563, 0.3293, 0.0004], ["Si", 0.3317, 0.6604, 0.0017], ["Si", 0.3333, 0.1655, 0.0006], ["Si", 0.4918, 0.493, 0.0008], ["Si", 0.6659, 0.8293, 0.9991], ["Si", 0.5042, 0.0076, 0.0003], ["Si", 0.676, 0.3366, 0.9988], ["Si", 0.8301, 0.6656, 0.9998], ["Si", 0.8348, 0.1642, 0.0014], ["C", 0.1693, 0.6665, 0.0129], ["C", 0.3349, 0.0004, 0.0137], ["C", 0.165, 0.1656, 0.0122], ["C", 0.3278, 0.4945, 0.0145], ["C", 0.4997, 0.834, 0.0115], ["C", 0.5038, 0.3319, 0.0119], ["C", 0.6619, 0.6626, 0.0129], ["C", 0.8345, 0.9954, 0.0123], ["C", 0.6705, 0.1686, 0.0132], ["C", 0.8328, 0.5026, 0.014], ["C", 0.0055, 0.8313, 0.0102], ["C", 0.9964, 0.3347, 0.014], ["Si", 0.167, 0.6673, 0.0527], ["Si", 0.3329, 0.9994, 0.0527], ["Si", 0.1659, 0.1661, 0.0523], ["Si", 0.3318, 0.4987, 0.0533], ["Si", 0.5, 0.8337, 0.0522], ["Si", 0.5015, 0.3331, 0.0523], ["Si", 0.6657, 0.6658, 0.0525], ["Si", 0.8337, 0.9985, 0.0522], ["Si", 0.6672, 0.1674, 0.0527], ["Si", 0.8327, 0.5002, 0.0529], ["Si", 0.0019, 0.8331, 0.0514], ["Si", 0.9995, 0.3338, 0.0531], ["C", 0.1667, 0.5, 0.0657], ["C", 0.3333, 0.8333, 0.0657], ["C", 0.1667, 1.0, 0.0657], ["C", 0.3333, 0.3333, 0.0657], ["C", 0.5, 0.6667, 0.0657], ["C", 0.5, 0.1667, 0.0657], ["C", 0.6667, 0.5, 0.0657], ["C", 0.8333, 0.8333, 0.0657], ["C", 0.6667, 1.0, 0.0657], ["C", 0.8333, 0.3333, 0.0657], ["C", 0.0, 0.6667, 0.0657], ["C", 0.0, 0.1667, 0.0657], ["Si", 0.1667, 0.5, 0.1053], ["Si", 0.3333, 0.8333, 0.1053], ["Si", 0.1667, 1.0, 0.1053], ["Si", 0.3333, 0.3333, 0.1053], ["Si", 0.5, 0.6667, 0.1053], ["Si", 0.5, 0.1667, 0.1053], ["Si", 0.6667, 0.5, 0.1053], ["Si", 0.8333, 0.8333, 0.1053], ["Si", 0.6667, 1.0, 0.1053], ["Si", 0.8333, 0.3333, 0.1053], ["Si", 0.0, 0.6667, 0.1053], ["Si", 0.0, 0.1667, 0.1053], ["C", 0.1667, 0.6667, 0.1185], ["C", 0.3333, 0.0, 0.1185], ["C", 0.1667, 0.1667, 0.1185], ["C", 0.3333, 0.5, 0.1185], ["C", 0.5, 0.8333, 0.1185], ["C", 0.5, 0.3333, 0.1185], ["C", 0.6667, 0.6667, 0.1185], ["C", 0.8333, 0.0, 0.1185], ["C", 0.6667, 0.1667, 0.1185], ["C", 0.8333, 0.5, 0.1185], ["C", 0.0, 0.8333, 0.1185], ["C", 0.0, 0.3333, 0.1185], ["Si", 0.1667, 0.6667, 0.158], ["Si", 0.3333, 0.0, 0.158], ["Si", 0.1667, 0.1667, 0.158], ["Si", 0.3333, 0.5, 0.158], ["Si", 0.5, 0.8333, 0.158], ["Si", 0.5, 0.3333, 0.158], ["Si", 0.6667, 0.6667, 0.158], ["Si", 0.8333, 0.0, 0.158], ["Si", 0.6667, 0.1667, 0.158], ["Si", 0.8333, 0.5, 0.158], ["Si", 0.0, 0.8333, 0.158], ["Si", 0.0, 0.3333, 0.158], ["C", 1.0, 0.5, 0.1711], ["C", 0.1667, 0.8333, 0.1711], ["C", 0.0, 0.0, 0.1711], ["C", 0.1667, 0.3333, 0.1711], ["C", 0.3333, 0.6667, 0.1711], ["C", 0.3333, 0.1667, 0.1711], ["C", 0.5, 0.5, 0.1711], ["C", 0.6667, 0.8333, 0.1711], ["C", 0.5, 1.0, 0.1711], ["C", 0.6667, 0.3333, 0.1711], ["C", 0.8333, 0.6667, 0.1711], ["C", 0.8333, 0.1667, 0.1711], ["Si", 1.0, 0.5, 0.2107], ["Si", 0.1667, 0.8333, 0.2107], ["Si", 0.0, 0.0, 0.2107], ["Si", 0.1667, 0.3333, 0.2107], ["Si", 0.3333, 0.6667, 0.2107], ["Si", 0.3333, 0.1667, 0.2107], ["Si", 0.5, 0.5, 0.2107], ["Si", 0.6667, 0.8333, 0.2107], ["Si", 0.5, 1.0, 0.2107], ["Si", 0.6667, 0.3333, 0.2107], ["Si", 0.8333, 0.6667, 0.2107], ["Si", 0.8333, 0.1667, 0.2107], ["C", 0.1667, 0.6667, 0.2239], ["C", 0.3333, 0.0, 0.2239], ["C", 0.1667, 0.1667, 0.2239], ["C", 0.3333, 0.5, 0.2239], ["C", 0.5, 0.8333, 0.2239], ["C", 0.5, 0.3333, 0.2239], ["C", 0.6667, 0.6667, 0.2239], ["C", 0.8333, 0.0, 0.2239], ["C", 0.6667, 0.1667, 0.2239], ["C", 0.8333, 0.5, 0.2239], ["C", 0.0, 0.8333, 0.2239], ["C", 0.0, 0.3333, 0.2239], ["H", 0.1667, 0.6667, 0.2463], ["H", 0.3333, 0.0, 0.2463], ["H", 0.1667, 0.1667, 0.2463], ["H", 0.3333, 0.5, 0.2463], ["H", 0.5, 0.8333, 0.2463], ["H", 0.5, 0.3333, 0.2463], ["H", 0.6667, 0.6667, 0.2463], ["H", 0.8333, 0.0, 0.2463], ["H", 0.6667, 0.1667, 0.2463], ["H", 0.8333, 0.5, 0.2463], ["H", 0.0, 0.8333, 0.2463], ["H", 0.0, 0.3333, 0.2463], ["Si", 0.3081, 0.4745, 0.9531], ["Si", 0.6642, 0.9286, 0.7642], ["O", 0.4044, 0.3041, 0.7376], ["O", 0.5316, 0.7083, 0.6501], ["Si", 0.4505, 0.559, 0.8398], ["Si", 0.0157, 0.7209, 0.6211], ["O", 0.7149, 0.8288, 0.7466], ["O", 0.5394, 0.4435, 0.6785], ["O", 0.3818, 0.0536, 0.9185], ["Si", 0.1453, 0.2757, 0.6427], ["O", 0.6494, 0.0363, 0.7419], ["Si", 0.3029, 0.1235, 0.8991], ["O", 0.5343, 0.2931, 0.8378], ["O", 0.4566, 0.7141, 0.8398], ["N", 0.2172, 0.793, 0.7836], ["O", 0.0757, 0.7157, 0.7306], ["O", 0.2378, 0.5761, 0.7914], ["O", 0.3245, 0.631, 0.9664], ["Si", 0.9982, 0.9553, 0.6407], ["O", 0.6076, 0.6007, 0.9244], ["Ga", 0.4345, 0.2255, 0.7687], ["O", 0.7231, 0.6893, 0.6978], ["O", 0.7956, 0.0409, 0.7856], ["O", 0.7833, 0.5434, 0.6548], ["O", 0.9449, 0.9432, 0.7112], ["O", 0.3765, 0.5056, 0.7125], ["O", 0.3037, 0.4286, 0.8239], ["O", 0.3342, 0.6441, 0.6089], ["O", 0.5255, 0.0432, 0.6956], ["Si", 0.3626, 0.0307, 0.9518], ["O", 0.0016, 0.9946, 0.6074], ["O", 0.8672, 0.7025, 0.6054], ["N", 0.9713, 0.5387, 0.6149], ["O", 0.3517, 0.9829, 0.6531], ["N", 0.5057, 0.8374, 0.7835], ["Si", 0.3279, 0.7266, 0.7741], ["O", 0.5107, 0.0406, 0.966], ["N", 0.319, 0.1088, 0.8044], ["O", 0.0141, 0.9984, 0.9634], ["N", 0.8293, 0.833, 0.9223], ["Si", 0.9893, 0.9962, 0.9291], ["O", 0.5771, 0.5587, 0.819], ["O", 0.8347, 0.1754, 0.607], ["Si", 0.2119, 0.4157, 0.7962], ["O", 0.3622, 0.0417, 0.7557], ["O", 0.3263, 0.4914, 0.9203], ["Si", 0.0559, 0.7346, 0.7662], ["O", 0.0288, 0.8209, 0.6482], ["O", 0.662, 0.816, 0.9653], ["O", 0.2765, 0.7845, 0.6924], ["O", 0.8033, 0.2883, 0.7912], ["Si", 0.4027, 0.1224, 0.8357], ["Si", 0.9241, 0.5312, 0.7279], ["Ga", 0.1187, 0.0818, 0.6967], ["O", 0.8109, 0.6584, 0.966], ["O", 0.2573, 0.027, 0.7005], ["Ga", 0.4874, 0.8707, 0.8215], ["N", 0.0542, 0.4865, 0.7154], ["N", 0.1201, 0.1147, 0.6561], ["O", 0.4654, 0.01, 0.8372], ["N", 0.4807, 0.5173, 0.8708], ["Si", 0.6794, 0.8649, 0.6406], ["O", 0.444, 0.4685, 0.9676], ["O", 0.8361, 0.1934, 0.7023], ["Si", 0.7739, 0.8428, 0.7136], ["O", 0.6757, 0.3678, 0.6075], ["N", 0.5188, 0.8204, 0.9187], ["Si", 0.8249, 0.1865, 0.6405], ["O", 0.6651, 0.8458, 0.607], ["O", 0.796, 0.5031, 0.8188], ["O", 0.9686, 0.1351, 0.9228], ["O", 0.6147, 0.3752, 0.7848], ["O", 0.4922, 0.5176, 0.6083], ["N", 0.7757, 0.4746, 0.7112], ["Si", 0.3339, 0.9887, 0.6204], ["Si", 0.6448, 0.7907, 0.9309], ["O", 0.3356, 0.1347, 0.6077], ["Si", 0.4107, 0.4744, 0.6818], ["Si", 0.1963, 0.6673, 0.7169], ["Si", 0.8593, 0.4426, 0.9452], ["O", 0.332, 0.15, 0.9664], ["N", 0.1418, 0.3408, 0.9636], ["Si", 0.9, 0.2152, 0.7821], ["O", 0.6997, 0.0229, 0.6491], ["N", 0.1807, 0.8403, 0.6065], ["Si", 0.6713, 0.0506, 0.7081], ["O", 0.1332, 0.0307, 0.9111], ["N", 0.2435, 0.8517, 0.9608], ["Si", 0.2897, 0.3576, 0.7339], ["O", 0.3148, 0.6948, 0.7407], ["O", 0.8495, 0.1669, 0.9677], ["N", 0.1361, 0.2578, 0.714], ["O", 0.4764, 0.9928, 0.6062], ["Si", 0.4126, 0.579, 0.6288], ["O", 0.263, 0.3858, 0.7661], ["O", 0.9927, 0.2672, 0.6511], ["Si", 0.7984, 0.4347, 0.7882], ["Si", 0.2462, 0.9681, 0.781], ["Si", 0.6198, 0.4359, 0.8191], ["Si", 0.4431, 0.4653, 0.9019], ["Si", 0.3521, 0.9652, 0.6869], ["O", 0.9926, 0.5281, 0.9675], ["Si", 0.7169, 0.5401, 0.6869], ["O", 0.9498, 0.2664, 0.7507], ["O", 0.3137, 0.0992, 0.8661], ["O", 0.3875, 0.2938, 0.9088], ["Si", 0.9958, 0.2963, 0.7179], ["O", 0.9193, 0.3505, 0.9284], ["O", 0.0667, 0.8911, 0.7719], ["Ga", 0.377, 0.7977, 0.9416], ["O", 0.8371, 0.5467, 0.9227], ["O", 0.169, 0.3129, 0.6089], ["N", 0.3038, 0.4436, 0.6536], ["O", 0.8295, 0.8793, 0.6505], ["Si", 0.7993, 0.4386, 0.632], ["O", 0.7719, 0.2972, 0.6493], ["O", 0.6809, 0.9088, 0.6981], ["N", 0.9147, 0.5573, 0.7651], ["Si", 0.7824, 0.658, 0.9325], ["O", 0.7117, 0.3527, 0.9645], ["O", 0.045, 0.2874, 0.8014], ["Si", 0.9758, 0.253, 0.9447]]}, "definitions": "The barrier for holes is the channel's valence edge less the insulator's, and that for electrons is the insulator's conduction edge less the channel's. By our own rule, the glass's valence edge passes over one filled level for every 20 anions, which in oxides usually puts it 0.2 to 0.7 eV under the highest, and with nitrogen can put it further. Its conduction edge passes over up to as many empty levels that are spread over fewer than ten atoms.", "run_times": ["r²SCAN and HSE06 on the channel's crystal (8 atoms): 8 s on 16 vCPUs (Intel Xeon).", "melt, quench and vibrations of the glass with PET-MAD, 6 runs (119 atoms): 2,761 to 3,071 s each on 4 vCPUs (AMD EPYC).", "r²SCAN relaxation of the glass in the DFT code, 5 runs (119 atoms): 201 to 391 s each on 16 vCPUs (Intel Xeon).", "levels of the glass in the DFT code, once with HSE06 and twice with dielectric-dependent PBE0, 5 runs (119 atoms): 186 to 902 s each on 16 vCPUs (AMD EPYC, Intel Xeon).", "r²SCAN relaxation of the glass in the DFT code, with no result: 1,004 s on 16 vCPUs (Intel Xeon).", "melt and quench of the insulator on the channel with PET-MAD, 10 runs (290 atoms): 776 to 1,703 s each on 16 vCPUs (AMD EPYC, Intel Xeon).", "r²SCAN relaxation of the stack in the DFT code, 10 runs (386 atoms): 188 to 549 s each on 16 vCPUs (Intel Xeon)."]}